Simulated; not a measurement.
{"formula": "Ag2TeS3", "space_group": "C2/c", "property": "relaxed structure and formation energy", "method": {"name": "r²SCAN", "program": "dft", "known_error": "On compounds other than oxides and halides in our tests, it missed measured formation enthalpies by 0.06 eV per atom and volumes by 1.6% on average. Its competing phases and elements may have used any of our builds. Put on one zero, their energies agreed within 0.13 meV per atom in nine of ten, but about one magnetic run in fifty ended in another state."}, "notes": ["A learned potential took the relaxation's first steps, and DFT finished it. No distortion of lower symmetry was looked for, except any that an order of spins or orbitals brings, so the crystal may be unstable against one.", "The values with spin–orbit coupling rest on a further run, with no atom moved. All the others leave it out.", "The hull is built from a list of measured and predicted phases of these elements, in the same method. Most of those were relaxed by a learned potential and then loosely by DFT, which in a few left the potential's cell as it was.", "In our tests the cohesive energies of 22 transition metals missed by 0.4 eV per atom on average, and a compound carries its elements' errors in proportion.", "A label such as S1 counts that element's sites, in the structure's order.", "The formation energy is relative to fcc Ag, trigonal Te and orthorhombic S₈.", "r²SCAN puts Cu's and Ag's filled d levels too high, so such a compound's gap is typically 0.6 to 1.1 eV too narrow, and can close."], "caution": "Some of these results are doubtful; see the notes after them.", "values": {"formation_energy_eV_per_atom": -0.03, "energy_above_hull_meV_per_atom": 60, "cohesive_energy_eV_per_atom": 2.84, "band_gap_eV": 0.0, "states_at_fermi_level_per_eV_per_atom": 0.03, "unenhanced_sommerfeld_coefficient_mJ_per_K2_per_mol_of_atoms": 0.08, "density_g_per_cm3": 5.92, "volume_Å3_per_atom": 20.56, "magnetic_order": "none", "formation_energy_with_spin_orbit_eV_per_atom": -0.023, "band_gap_with_spin_orbit_eV": 0.0, "states_at_fermi_level_with_spin_orbit_per_eV_per_atom": 0.03, "dimensions_of_bonding": 3, "is_polar": false, "nearest_neighbours_Å": {"Te–S": 2.42, "Ag–S": 2.75}, "neighbours": {"Ag": "6 S (3 at 2.75 and 3 at 2.76 Å) [AgS₆ octahedron, angles 83 to 96°]", "Te": "5 S (1 at 2.42 and 4 at 2.71 Å) [TeS₅ square pyramid]", "S1": "1 Te at 2.42 Å and 4 Ag at 2.76 Å", "S2": "2 Te at 2.71 Å and 4 Ag (3 at 2.75 and 1 at 2.76 Å)"}, "shortest_distances_of_other_pairs_Å": {"Ag–Ag": 3.84}, "lowest_mixture_of_other_formulas": [{"formula": "AgS2", "space_group": "Pa-3", "share_of_atoms": 0.667, "formation_energy_eV_per_atom": -0.08, "structure_is_by_analogy": true}, {"formula": "Ag2S", "space_group": "Cmcm", "share_of_atoms": 0.167, "formation_energy_eV_per_atom": -0.125, "structure_is_from": "the Materials Project"}, {"formula": "Te", "share_of_atoms": 0.167}], "energy_above_that_mixture_meV_per_atom": 45}, "measured": ["Measured on Ag2TeS3 (Cc): volume 22.90 Å³/atom (diffraction)."], "structure": {"cell": {"a": 12.285, "b": 5.506, "c": 7.682, "beta": 108.22}, "sites": [["Ag", "8f", 0.1673, 0.0003, 0.0836], ["Te", "4e", 0, 0.4984, 0.25], ["S", "4e", 0, 0.0595, 0.25], ["S", "8f", 0.1635, 0.4997, 0.5819]], "relaxed_in": "r²SCAN", "before_relaxation": {"source": "a calculated one from the Alexandria database", "space_group": "C2/c", "cell": {"a": 12.36, "b": 5.503, "c": 7.752, "beta": 108.3}, "sites": [["Ag", "8f", 0.1672, 0.0006, 0.0835], ["Te", "4e", 0, 0.498, 0.25], ["S", "4e", 0, 0.0554, 0.25], ["S", "8f", 0.1629, 0.4997, 0.5815]]}}, "notes_on_the_results": {"notes": ["The states at the Fermi level are averaged over about 0.1 eV. Its bands overlap so little that this average may be what gives it most of them, so they and the Sommerfeld coefficient are only rough.", "Through its 6 S, Ag shares edges with 7 Ag and 3 Te, and corners with 4 Ag (Ag–S–Ag 166 to 178°) and 4 Te. Through its 5 S, Te shares edges with 6 Ag and 2 Te, and corners with 8 Ag.", "The crystal lies 60 meV per atom above another structure of this formula, a measured one (COD 1509712) in space group Cc. That structure has a formation energy of −0.090 eV per atom and 23.7 Å³ per atom, and is listed with 12 atoms in its primitive cell. On its own mesh of k-points, that structure's gap is 1.6 eV in r²SCAN.", "No moments survive from a start with parallel spins.", "Any gap is under 0.05 eV, as the valence and conduction bands touch or nearly do.", "With spin–orbit coupling any gap is at most 0.05 eV."]}, "run_times": {"relaxation_and_ground_state": ["The learned potential PET-MAD, first guess at the structure, which DFT may not use (12 atoms): 13 s on 4 vCPUs (AMD EPYC).", "r²SCAN single point, 3 runs (12 atoms): from 7 s (50 k-points, light settings) to 17 s (36 k-points, spin-polarised) on 4 vCPUs (AMD EPYC), summing to 36 s.", "r²SCAN single point, 2 runs (12 atoms): 7 s (200 k-points) and 11 s (240 k-points) on 16 vCPUs (AMD EPYC).", "r²SCAN relaxation (12 atoms, 72 k-points, 8 steps): 11 s on 16 vCPUs (AMD EPYC).", "r²SCAN single point with band energies (12 atoms, 108 k-points, bands at 141 k-points): 15 s on 16 vCPUs (AMD EPYC).", "r²SCAN single point with band energies, 3 runs (12 atoms, 108 k-points): from 10 s (bands at 7 k-points) to 27 s (bands at 31 k-points) on 4 vCPUs (AMD EPYC), summing to 58 s.", "r²SCAN single point with density of states (12 atoms, 72 k-points, 576-point k-mesh for the density of states): 15 s on 16 vCPUs (AMD EPYC).", "r²SCAN+SOC single point with density of states (12 atoms, 72 k-points, 576-point k-mesh for the density of states): 2.5 min on 16 vCPUs (AMD EPYC).", "r²SCAN+SOC single point with band energies (12 atoms, 72 k-points, bands at 13 k-points): 14 s on 16 vCPUs (AMD EPYC).", "Together these used 66 vCPU-minutes."]}}